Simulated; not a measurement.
{"formula": "Ta3NbW", "space_group": "C2/m", "property": "orbital make-up of the electronic states", "method": {"name": "r²SCAN, with Löwdin's projections of the states", "program": "our DFT code", "known_error": "In our tests on 61 crystals, our DFT code and VASP agreed within 0.05 eV on a centre and 1 point on a share nine times in ten, but another choice of orbitals often changes a share by 10 to 60% of itself, and typically moves a centre by 0.1 eV, or by 0.3 for an early metal's d and 0.7 for a metal's p."}, "notes": ["Our DFT code projects the states on free atoms' orbitals, made orthogonal by Löwdin's method, and our own script averages over energy, so counts and shares are approximate.", "A shell's centre is the mean energy of the middle 80% of its filled states, over all its element's atoms, and its marks are the means around their 10% and 90% points. Its count includes its share of the bonds, so a formally empty shell has one too.", "Energies are from the Fermi level, and states are counted down to −17 eV. A shell may have gaps between its marks, so its centre is a mean and needn't be a level. Weight in a distant band can pull a mark far out, and the centre too.", "Densities of states are of both spins, and are converged to about 5%, except beside narrow peaks and in dips. Those at the Fermi level are averaged over about 0.1 eV, so beside a steep edge they take in its tail.", "The rest of the states lies in shells that aren't named, such as most elements' outer s, or in no orbital, as between the atoms. Most metals' empty p shells aren't projected on, so their neighbours' counts and shares take in part of that weight.", "These states are calculated without spin–orbit coupling, which would split Ta 5d and W 5d."], "structure": {"cell": {"a": 13.46, "b": 4.629, "c": 5.674, "beta": 98.11}, "sites": [["Ta", "4i", 0.0035, 0, 0.2531], ["Ta", "4i", 0.2, 0, 0.6445], ["Ta", "4i", 0.3988, 0, 0.047], ["Nb", "4i", 0.1996, 0, 0.1485], ["W", "4i", 0.403, 0, 0.5474]], "relaxed_in": "r²SCAN", "starting_structure": "a calculated one from the Alexandria database"}, "values": {"filled_shells": {"Ta 5d": {"electrons_per_atom": 4.0, "centre_eV": -1.84, "lower_mark_eV": -3.9, "upper_mark_eV": -0.4}, "Nb 4d": {"electrons_per_atom": 4.4, "centre_eV": -1.73, "lower_mark_eV": -3.8, "upper_mark_eV": -0.3}, "W 5d": {"electrons_per_atom": 5.0, "centre_eV": -2.0, "lower_mark_eV": -3.9, "upper_mark_eV": -0.5}}, "states_at_the_fermi_level_per_eV_per_atom": 1.07, "mean_states_per_eV_per_atom_in_ranges_from_the_fermi_level": {"−1.5 to 0 eV": 1.36, "−0.3 to 0 eV": 1.26, "0 to 0.3 eV": 0.92, "0 to 1.5 eV": 0.51}, "shares_at_the_fermi_level_percent": {"Ta 5d": 50, "Nb 4d": 22, "W 5d": 14, "the rest": 15}, "states_at_the_fermi_level_per_eV_per_atom_of_its_element": {"Ta 5d": 0.89, "Nb 4d": 1.15, "W 5d": 0.72}}, "ground_state": {"method": "r²SCAN", "program": "our DFT code", "energy_above_hull_meV_per_atom": 16, "magnetic_order": "none"}, "notes_on_the_results": {"notes": ["Within 1.5 eV of the Fermi level the density of states, per eV and atom and averaged over about 0.1 eV, is highest (1.65) at −0.50 eV. It stays above half of that from −2.03 to +0.28 eV, which reaches beyond those 1.5 eV. Within 1.5 eV of the Fermi level it is lowest (0.31) at +1.25 eV."]}, "run_times": {"this_property": ["Our DFT code, r²SCAN single point with density of states (10 atoms, 448 k-points, 2,700-point k-mesh for the density of states): 47 s on 16 vCPUs (AMD EPYC)."]}}